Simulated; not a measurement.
{"formula": "HfZrAg3", "space_group": "P4/nmm", "property": "magnetic moments under pressure", "method": {"name": "r²SCAN, from cells of slightly less and more volume with the shape and atoms relaxed, at 0 K", "program": "dft", "known_error": "In our tests of r²SCAN on three strongly magnetic metals, the net moment's fall with pressure was within 12% of the measured one in two of them, but three times too small in YFe₂, and in 29 crystals whose d ln m/d ln V was 1 or more, another meta-GGA found no magnetic order in half, and typically differed by a factor of two in the rest."}, "notes": ["The values leave out spin–orbit coupling.", "The remaining notes are on the crystal's structure and ground state.", "r²SCAN can give a metal moments that are too large, or that the real one lacks, and can choose the wrong order."], "structure": {"origin_choice": 2, "cell": {"a": 3.495, "c": 15.595}, "sites": [["Hf", "2c", 0.25, 0.25, 0.0586], ["Zr", "2c", 0.25, 0.25, 0.6474], ["Ag", "2c", 0.25, 0.25, 0.2519], ["Ag", "2c", 0.25, 0.25, 0.4548], ["Ag", "2c", 0.25, 0.25, 0.8411]], "relaxed_in": "r²SCAN", "starting_structure": "a calculated one, made by putting other elements into a structure from the Materials Project or the Crystallography Open Database and relaxing it with the learned potential PET-OMat"}, "values": {"log_moment_slope_with_log_volume": 0.94, "hydrostatic_bulk_modulus_GPa": 123}, "ground_state": {"method": "r²SCAN", "program": "dft", "energy_above_hull_meV_per_atom": 19, "magnetic_order": "antiferromagnetic"}, "notes_on_the_results": {"notes": ["With 2% less and more volume (steps of 0.02 in ln V), and the shape and atoms relaxed, in the same magnetic order, the pressure changes by +2.59 and −2.35 GPa, which is a bulk modulus of 123 GPa. Each 1% of volume changes a by 0.33% and c by 0.33%.", "The integral of the spin density's size, which is 0.14 μB per atom, changes by −1.81% when squeezed and by +1.95% when stretched, so d ln m/d ln V is 0.94."]}, "run_times": {"this_property": ["r²SCAN relaxation in a fixed cell, 7 runs (20 atoms, 242 k-points, spin-polarised): from 25 s (1 step) to 2.5 min (3 steps) on 16 vCPUs, summing to 7.7 min."]}}